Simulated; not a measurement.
{"formula": "WMo3", "space_group": "R-3m", "property": "Bader charges", "method": {"name": "r²SCAN, with Bader's analysis of the density", "program": "our DFT code", "known_error": "In our tests on over 100 crystals, our DFT code's and VASP's mean charges of an element differed by 0.01 e in the median, and by about 0.3 e at most, in perchlorates, where our DFT code's match a calculation with all the electrons."}, "notes": ["A Bader charge is not an oxidation state: in a salt it's usually smaller, and in an alloy it also counts how the atoms share the space.", "Our own script averages the atoms' charges, and gives any maximum of the density on a bond between two like atoms of a non-metal or metalloid to those atoms.", "Electrons between the atoms, as in an electride, count as an atom's unless the density has a maximum there.", "The values leave out spin–orbit coupling."], "values": {"mean_charges_e": {"W": -0.17, "Mo": 0.06}, "mean_basin_volumes_Å3": {"W": 16.8, "Mo": 15.4}}, "structure": {"cell": {"a": 8.925, "c": 2.734}, "sites": [["W", "3a", 0, 0, 0], ["Mo", "9e", 0.5, 0, 0]], "relaxed_in": "r²SCAN", "starting_structure": "a calculated one from the Alexandria database"}, "ground_state": {"method": "r²SCAN", "program": "our DFT code", "energy_above_hull_meV_per_atom": 4, "magnetic_order": "none"}, "run_times": {"this_property": ["Our DFT code, r²SCAN single point with Bader charges (4 atoms, 3,456 k-points): 17 s on 4 vCPUs (AMD EPYC)."]}}